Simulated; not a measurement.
{"formula": "KSi", "space_group": "P-43n", "property": "phonon spectrum", "method": {"name": "harmonic phonons by finite displacements in r²SCAN", "program": "The DFT code for the forces and phonopy 4.13 for the interpolation, with our own scripts for the force constants and sums", "known_error": "In our tests of r²SCAN on insulators without moments, the highest optical frequency at Γ, without any longitudinal shift, was typically 1.3% from the measured one (91 crystals) and the entropy at 298 K 1.2% (62), with nine in ten within about 6 and 4%, but one soft polar mode was 30% too low."}, "notes": ["The force constants are from frozen waves at 2 distinct wavevectors, on a superlattice that is at least 17 Å across.", "The LO–TO splitting is from Born charges and ε∞ found by perturbation theory with r²SCAN.", "The sums over the modes are given whether or not the crystal survives to each temperature, and leave out anharmonicity and thermal expansion.", "An instability between the calculated wavevectors could be missed, as could a weak one to a uniform strain.", "The Debye temperature is that of a Debye spectrum with the same mean frequency, and can lie far from the usual one, which rests on the sound waves.", "The dispersion's lines are in the reciprocal axes of the conventional cell, and run from Γ up to the wave that doubles the primitive cell. A point with * is interpolated, which is least sure for the lowest branches, and can make a real mode imaginary. At ζ = 0 the longitudinal modes have their shift for that direction. Only the lowest and the highest modes are listed, and … stands for the rest.", "The remaining notes are on the crystal's structure and ground state.", "The gap in r²SCAN is typically 20 to 30% too narrow, by our tests."], "structure": {"cell": {"a": 12.621}, "sites": [["K", "8e", 0.1663, 0.1663, 0.1663], ["K", "24i", 0.0658, 0.1407, 0.6634], ["Si", "8e", 0.4324, 0.4324, 0.4324], ["Si", "24i", 0.0623, 0.4269, 0.6831]], "relaxed_in": "r²SCAN", "starting_structure": "a measured one from the Crystallography Open Database"}, "values": {"has_imaginary_modes": false, "highest_frequency_cm-1": 494, "optical_frequencies_at_gamma_cm-1": [39, 39, 39, 41, 41, 41, 59, 59, 59, 60, 60, 60, 67, 67, 67, 71, 71, 71, 72, 72, 74, 74, 75, 75, 75, 76, 76, 76, 78, 78, 78, 78, 78, 78, 81, 81, 83, 83, 83, 83, 83, 83, 83, 85, 85, 85, 85, 86, 86, 86, 88, 88, 88, 91, 91, 91, 91, 92, 92, 94, 94, 94, 99, 99, 99, 101, 101, 101, 104, 104, 104, 104, 104, 104, 106, 106, 106, 106, 106, 107, 107, 112, 114, 116, 116, 116, 116, 116, 120, 120, 120, 122, 125, 125, 125, 127, 127, 127, 128, 128, 128, 128, 129, 129, 129, 131, 131, 136, 136, 136, 138, 140, 140, 140, 140, 141, 141, 142, 142, 142, 149, 149, 149, 155, 155, 155, 156, 156, 156, 157, 157, 157, 158, 158, 158, 160, 160, 160, 160, 160, 165, 285, 285, 285, 289, 289, 290, 297, 297, 297, 297, 297, 297, 297, 298, 298, 299, 353, 353, 353, 355, 355, 355, 372, 372, 372, 373, 373, 373, 376, 376, 376, 376, 376, 376, 377, 377, 377, 377, 377, 377, 493, 493, 493, 493, 493, 493, 494, 494], "frequencies_at_zone_boundary_cm-1": {"R": [47, 47, 47, 47, 47, 47, 50, 50, 50, 50, 53, 53, 53, 53, 53, 53, 66, 66, 66, 66, 66, 66, 73, 73, 73, 73, 73, 73, 73, 73, 76, 76, 76, 76, 80, 80, 80, 80, 80, 80, 84, 84, 84, 84, 84, 84, 88, 88, 88, 88, 88, 88, 88, 88, 88, 88, 90, 90, 90, 90, 90, 90, 91, 91, 96, 96, 96, 96, 96, 96, 100, 100, 106, 106, 106, 106, 106, 106, 108, 108, 108, 108, 112, 112, 112, 112, 112, 112, 122, 122, 122, 122, 122, 122, 125, 125, 125, 125, 125, 125, 126, 126, 126, 126, 126, 126, 130, 130, 134, 134, 134, 134, 134, 134, 137, 137, 137, 137, 137, 137, 147, 147, 147, 147, 147, 147, 156, 156, 156, 156, 156, 156, 156, 156, 156, 156, 165, 165, 165, 165, 165, 165, 167, 167, 287, 287, 287, 287, 287, 287, 297, 297, 297, 297, 298, 298, 298, 298, 298, 298, 354, 354, 354, 354, 354, 354, 373, 373, 373, 373, 373, 373, 376, 376, 376, 376, 377, 377, 377, 377, 377, 377, 377, 377, 493, 493, 493, 493, 493, 493, 494, 494]}, "dispersion_cm-1": {"(ζ, 0, 0)": {"ζ = 0": [0, 0, 0, 39, 39, 39, 41, 41, 41, 59, 59, 59, 60, 60, 60, 67, 67, 67, 71, 71, 71, 72, 72, 74, 74, 75, 75, 75, 76, 76, 76, 78, 78, 78, 78, 78, 78, "…", 493, 493, 493, 493, 493, 493, 494, 494], "ζ = 1/4*": [14, 14, 29, 36, 36, 44, 45, 45, 47, 58, 58, 60, 61, 61, 61, 65, 66, 66, 68, 69, 69, 70, "…", 378, 493, 493, 493, 493, 493, 493, 494, 494], "ζ = 1/2*": [27, 27, 27, 27, 51, 51, 53, 53, 54, 54, 55, 55, 58, 58, 61, 61, 64, 64, 64, 64, 68, 68, 70, 70, 71, 71, 72, 72, 73, 73, "…", 377, 377, 493, 493, 493, 493, 493, 493, 494, 494]}, "(ζ, ζ, 0)": {"ζ = 0": [0, 0, 0, 39, 39, 39, 41, 41, 41, 59, 59, 59, 60, 60, 60, 67, 67, 67, 71, 71, 71, 72, 72, 74, 74, 75, 75, 75, 76, 76, 76, 78, 78, 78, 78, 78, 78, "…", 493, 493, 493, 493, 493, 493, 494, 494], "ζ = 1/4*": [20, 24, 37, 38, 38, 43, 46, 47, 51, 56, 57, 58, 60, 61, 62, "…", 493, 493, 493, 493, 494, 494], "ζ = 1/2*": [37, 40, 40, 41, 41, 44, 49, 49, 53, 55, 55, 59, 62, 62, 62, 63, 65, 65, 65, 66, "…", 493, 493, 493, 493, 493, 493, 494, 494]}, "(ζ, ζ, ζ)": {"ζ = 0": [0, 0, 0, 39, 39, 39, 41, 41, 41, 59, 59, 59, 60, 60, 60, 67, 67, 67, 71, 71, 71, 72, 72, 74, 74, 75, 75, 75, 76, 76, 76, 78, 78, 78, 78, 78, 78, "…", 493, 493, 493, 493, 493, 493, 494, 494], "ζ = 1/4*": [27, 27, 40, 40, 44, 46, 46, 51, 51, 56, 56, 59, 59, 59, 60, 64, 64, 65, 65, 67, 67, 68, 68, "…", 493, 493, 493, 493, 493, 493, 494, 494], "ζ = 1/2": [47, 47, 47, 47, 47, 47, 50, 50, 50, 50, 53, 53, 53, 53, 53, 53, 66, 66, 66, 66, 66, 66, 73, 73, 73, 73, 73, 73, 73, 73, 76, 76, 76, 76, 80, 80, 80, 80, 80, 80, 84, 84, 84, 84, 84, 84, 88, 88, 88, 88, 88, 88, 88, 88, 88, 88, 90, 90, 90, 90, 90, 90, 91, 91, 96, 96, 96, 96, 96, 96, 100, 100, 106, 106, 106, 106, 106, 106, 108, 108, 108, 108, "…", 376, 376, 376, 376, 377, 377, 377, 377, 377, 377, 377, 377, 493, 493, 493, 493, 493, 493, 494, 494]}}, "density_of_states": {"bin_width_cm-1": 25, "percent_of_modes": [0, 3, 12, 20, 15, 14, 9, 0, 0, 0, 0, 8, 0, 0, 6, 6, 0, 0, 0, 4]}, "mean_frequency_cm-1": 170, "mean_frequency_by_element_cm-1": {"K": 102, "Si": 238}, "debye_temperature_of_the_mean_frequency_K": 325, "widest_gap_cm-1": 115, "branch_groups": [{"branches": 144, "range_cm-1": [0, 180], "kinetic_energy_percent": {"K": 67, "Si": 33}}, {"branches": 6, "range_cm-1": [285, 290], "kinetic_energy_percent": {"Si": 99}}, {"branches": 10, "range_cm-1": [297, 299], "kinetic_energy_percent": {"Si": 99}}, {"branches": 6, "range_cm-1": [353, 355], "kinetic_energy_percent": {"Si": 100}}, {"branches": 18, "range_cm-1": [372, 378], "kinetic_energy_percent": {"Si": 100}}, {"branches": 8, "range_cm-1": [493, 494], "kinetic_energy_percent": {"Si": 100}}], "zero_point_energy_meV_per_atom": 31.6, "vibrational_free_energy_meV_per_atom": {"50 K": 31, "100 K": 26, "200 K": 3, "298 K": -29, "600 K": -173, "1000 K": -421}, "vibrational_entropy_J_per_K_mol_atoms": {"50 K": 5.2, "100 K": 14.3, "200 K": 27.6, "298 K": 36.5, "600 K": 53.2, "1000 K": 65.8}, "isochoric_heat_capacity_J_per_K_mol_atoms": {"50 K": 9.6, "100 K": 16.4, "200 K": 21.4, "298 K": 23.1, "600 K": 24.4, "1000 K": 24.8}, "isochoric_specific_heat_at_298_K_J_per_g_K": 0.688, "mean_on_site_force_constant_N_per_m": {"K": 27, "Si": 125}, "rms_displacement_along_one_axis_at_298_K_Å": {"K": 0.169, "Si": 0.143}, "rms_displacement_along_one_axis_at_0_K_Å": {"K": 0.07, "Si": 0.064}}, "ground_state": {"method": "r²SCAN", "program": "dft", "energy_above_hull_meV_per_atom": 0, "magnetic_order": "none"}, "notes_on_the_results": {"notes": ["The optical frequencies at Γ are without the shift of the longitudinal modes, which takes none above the highest.", "The zone's boundary is listed only where a wave doubles the cell. The softest mode there has 63% of its kinetic energy on K and 37% on Si."]}, "run_times": {"this_property": ["r²SCAN single point, 27 runs: from 24 s (64 atoms, 16 k-points) to 3.1 min (128 atoms, 2×2×2 k-mesh) on 16 vCPUs, summing to 37 min.", "r²SCAN DFPT permittivity and Born charges with their ground state (64 atoms, 3×3×3 k-mesh, further k-points of its own for the field's response): 83 s on 16 vCPUs (Intel Xeon).", "phonopy, phonon spectrum and thermal properties from given force constants (64 atoms): 8 s on 4 vCPUs (AMD EPYC).", "phonopy, phonon density of states from given force constants (64 atoms): 2 s on 4 vCPUs (AMD EPYC).", "phonopy, phonon dispersion from given force constants (64 atoms): 3 s on 4 vCPUs (AMD EPYC).", "Together these used 10 vCPU-hours."]}}